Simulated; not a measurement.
{"material": "amorphous SiO₂/largely crystalline HfO₂ with an oxide layer of 75% Pb and 25% Sm", "family": "dipole layers between amorphous silica and largely crystalline hafnia", "design": {"dopant": "Pb", "codopant": "Sm", "share": 25}, "added_cations_1e14_per_cm2": {"Pb": 5.44, "Sm": 1.81}, "method": "Learned potentials made this structure. NEP89 quenched the two films, and PET-MAD relaxed them, and then, with every mass set to 25 u, melted the middle of the stack at 5000 K, held it at 3200 K for 4.5 ps, cooled it to 1400 K in 9 ps and then to 100 K, and relaxed it. r²SCAN in our DFT code at 500 eV (PAW, Γ point, dipole correction) then relaxed it for up to 12 steps, towards 0.12 eV/Å. Atoms tagged 0 stayed where the potentials put them, and those tagged 2 moved as one body. The undoped stacks' and crystalline oxides' values were calculated beforehand in our DFT code, with the same PAW files. A threshold shift is the vacuum step of a blank, which is the same stack with a layer of HfO₂, less this stack's. The learned potential is poor for open 4f shells, so it melted Y in place of Sm, and only the DFT relaxation tells the two apart. There Sm is trivalent, with its 4f electrons held in the core, so their levels are left out of the gap.", "check_against_measurements": "This method missed its check: for six elements, differences between mean shifts were 0.32 V off, where 0.25 was allowed and predicting no change gives 0.44. That supports a large change's direction, and not its size. The other quantities are unchecked. No measured shift was compared for Pb. No measured shift was compared for Sm.", "limits": "There is no silicon channel, gate metal or fixed charge, and the layer was put at the interface by hand. The potentials have no explicit long-range electrostatics. PET-MAD's energies favour large dipoles more than r²SCAN's do, so it probably exaggerates differences between layers. The slab's free faces can set its gap. The melt's height is fixed by an assumed volume for each oxide, which the added thickness mostly repeats.", "note": "This is one small glass. Its step scatters from glass to glass by 0.6 to 1.2 V, depending on the layer, so only the mean of many is a prediction. A state's shares are as our DFT code divides it among the atoms, and another division would give other shares.", "caution": "Some of these results are doubtful; see the notes after them.", "zero_of_the_shifts": "The blank only adds HfO₂ to HfO₂, which should shift nothing, yet its vacuum step lies 0.26 ± 0.05 V from that of the stack with no layer, for an unknown cause. So the zero of these shifts is unsure by about that much, and those from the blank were mostly more negative than the measured ones.", "threshold_shift_of_all_cells_V": {"mean": -0.701, "standard_error": 0.072, "cells": 126, "mean_from_the_stack_with_no_layer": -0.436}, "r2SCAN": {"vacuum_step_hafnia_less_silica_eV": -0.685, "slab_gap_eV": 3.263, "highest_filled_state_shares": {"O": 0.74, "Si": 0.01, "Hf": 0.03, "Pb": 0.21, "Sm": 0.01}, "lowest_empty_state_shares": {"O": 0.4, "Si": 0.03, "Hf": 0.01, "Pb": 0.57, "Sm": 0.0}, "threshold_shift_V": -0.733, "largest_force_left_eV_per_angstrom": 0.081, "dopants": {"Pb": {"effective_coordination_number": 3.76, "oxygen_bond_angstrom": 2.402, "share_of_its_oxygens_on_Si": 0.55, "share_of_its_oxygens_on_Hf": 0.55}, "Sm": {"effective_coordination_number": 6.05, "oxygen_bond_angstrom": 2.351, "share_of_its_oxygens_on_Si": 0.55, "share_of_its_oxygens_on_Hf": 0.45}}, "Si_O_Si_bridges": 43, "oxygens_on_one_Si": 10, "O_O_bonds": 0}, "structure_from_the_learned_potentials": {"cell_angstrom": [10.5, 10.5, 30.0], "elements": "O O O O O O Si O O O O O Si Si O O Si O O Si O O Si Si O O O Si O Si Si O O O O O Si O O O Si O O Si Si Si O Si Si Si Si Si O O Si Si O O O O O Si O O Si O O O O O O O Hf O Hf Hf O Hf Hf Hf O Hf O O O O O O O Hf Hf O Hf Hf O O O O Hf O O O Hf O O O O Hf O O O O O Hf O O O Hf Hf Hf O Hf O O O Hf Hf O O O O O O O O O O Hf Hf O O O Hf O O Pb Pb O Pb Pb O O O O Pb O Pb O Sm O Sm", "tags": "11011101000011110100001111110101011001101010001011111001111110011000000121112121222212212121211121221121211211122111211112222122112212222121112211111111111111111", "positions_angstrom": [[8.891, 3.408, 11.458], [4.525, 2.398, 10.248], [5.738, 10.232, 6.574], [2.182, 2.657, 14.383], [2.376, 5.3, 13.834], [4.618, 9.131, 12.967], [6.43, 6.566, 7.802], [0.137, 4.104, 13.306], [1.25, 0.537, 7.687], [0.655, 1.933, 5.566], [3.642, 8.702, 7.012], [6.142, 5.999, 9.324], [4.701, 3.695, 11.227], [4.909, 6.443, 10.282], [10.046, 1.358, 9.386], [7.338, 8.811, 12.332], [0.728, 7.141, 8.203], [2.138, 1.776, 9.836], [9.621, 7.134, 5.656], [8.644, 1.46, 8.541], [10.139, 5.967, 7.96], [3.02, 0.403, 5.894], [3.162, 3.906, 14.014], [7.856, 1.234, 13.443], [5.412, 4.035, 17.6], [7.13, 1.524, 11.998], [10.014, 8.623, 11.89], [0.783, 5.608, 13.621], [0.461, 9.756, 5.461], [5.235, 4.836, 16.197], [0.999, 1.764, 8.723], [4.091, 5.076, 10.636], [2.16, 6.698, 7.551], [0.859, 7.447, 9.802], [6.304, 3.858, 11.283], [4.944, 6.432, 7.088], [1.363, 0.512, 6.07], [7.636, 2.372, 9.441], [9.122, 0.226, 13.042], [7.773, 0.113, 8.315], [3.652, 1.108, 9.842], [8.379, 9.39, 6.144], [8.34, 5.347, 13.24], [7.14, 9.61, 7.202], [4.124, 10.233, 6.951], [3.674, 7.267, 7.723], [6.997, 0.595, 14.603], [10.28, 2.947, 6.551], [0.804, 7.746, 11.396], [8.847, 9.085, 12.943], [3.223, 9.644, 12.317], [7.47, 2.768, 10.993], [0.086, 6.304, 14.869], [0.056, 8.493, 7.607], [9.87, 8.713, 6.155], [5.932, 8.14, 12.842], [3.634, 0.024, 11.013], [2.199, 8.49, 11.815], [3.982, 3.453, 12.666], [6.124, 7.636, 14.387], [8.567, 2.662, 13.914], [9.252, 5.818, 6.604], [8.962, 2.128, 7.089], [5.434, 7.117, 11.654], [9.032, 3.971, 12.982], [9.746, 4.379, 5.96], [3.961, 7.389, 9.318], [6.796, 8.162, 7.865], [7.65, 5.815, 7.01], [4.055, 0.388, 8.445], [0.745, 3.134, 7.867], [4.959, 6.319, 16.824], [5.262, 6.609, 23.009], [7.395, 4.537, 19.446], [5.248, 0.011, 18.804], [8.752, 5.942, 18.633], [5.261, 2.725, 24.482], [7.088, 8.263, 20.378], [3.511, 4.021, 24.112], [1.83, 0.255, 18.961], [1.762, 2.725, 24.484], [7.013, 9.272, 24.11], [0.012, 0.242, 22.724], [7.011, 2.771, 22.528], [8.812, 9.498, 20.634], [5.264, 7.977, 24.48], [5.261, 10.417, 24.534], [5.349, 9.839, 16.853], [3.51, 2.77, 22.527], [1.595, 5.512, 19.131], [3.512, 9.271, 24.11], [1.793, 4.379, 17.578], [7.009, 4.021, 24.112], [0.162, 2.936, 20.439], [7.175, 9.592, 18.738], [5.019, 4.049, 20.296], [3.512, 0.243, 22.72], [0.101, 1.761, 18.838], [8.76, 6.607, 23.01], [0.015, 8.022, 22.523], [1.677, 6.846, 20.895], [8.76, 1.931, 20.752], [0.012, 9.269, 24.111], [1.774, 1.509, 20.82], [3.513, 5.494, 22.723], [2.0, 4.011, 20.43], [5.267, 1.553, 20.936], [1.761, 6.607, 23.008], [3.395, 9.37, 18.662], [5.239, 9.297, 20.415], [10.144, 4.621, 19.561], [8.762, 7.976, 24.481], [8.761, 10.418, 24.539], [6.839, 2.88, 20.385], [8.804, 4.887, 16.961], [1.826, 0.75, 16.925], [0.012, 2.769, 22.53], [8.803, 0.4, 19.031], [0.027, 8.296, 20.391], [3.564, 2.684, 20.437], [6.904, 6.947, 18.815], [5.263, 1.358, 23.009], [3.513, 8.02, 22.525], [1.761, 5.167, 24.535], [5.261, 5.167, 24.536], [5.393, 5.63, 19.045], [1.762, 1.357, 23.011], [8.763, 2.726, 24.485], [8.807, 0.459, 17.049], [3.664, 1.45, 18.854], [8.758, 5.167, 24.538], [7.01, 5.493, 22.722], [3.463, 6.473, 19.05], [7.015, 8.022, 22.524], [1.761, 7.976, 24.479], [7.014, 0.245, 22.722], [1.762, 10.416, 24.537], [3.464, 8.104, 20.357], [0.011, 4.021, 24.114], [1.799, 9.345, 20.581], [5.311, 6.812, 20.864], [8.655, 7.626, 16.986], [8.764, 1.358, 23.013], [0.009, 5.493, 22.724], [6.591, 4.76, 15.358], [0.552, 2.832, 16.675], [7.529, 2.979, 16.644], [0.717, 6.36, 12.189], [0.974, 1.585, 12.717], [3.525, 1.023, 15.569], [2.487, 0.04, 13.45], [6.877, 1.593, 18.856], [0.177, 6.994, 18.684], [4.105, 4.089, 15.3], [0.218, 8.227, 16.57], [0.048, 9.659, 18.769], [4.215, 8.1, 15.792], [8.79, 6.93, 20.735], [8.231, 6.298, 15.158], [8.861, 8.525, 14.453], [7.5, 9.559, 16.206]]}, "structure_after_r2SCAN": {"cell_angstrom": [10.5, 10.5, 30.0], "elements": "O O O O O O Si O O O O O Si Si O O Si O O Si O O Si Si O O O Si O Si Si O O O O O Si O O O Si O O Si Si Si O Si Si Si Si Si O O Si Si O O O O O Si O O Si O O O O O O O Hf O Hf Hf O Hf Hf Hf O Hf O O O O O O O Hf Hf O Hf Hf O O O O Hf O O O Hf O O O O Hf O O O O O Hf O O O Hf Hf Hf O Hf O O O Hf Hf O O O O O O O O O O Hf Hf O O O Hf O O Pb Pb O Pb Pb O O O O Pb O Pb O Sm O Sm", "tags": "11011101000011110100001111110101011001101010001011111001111110011000000121112121222212212121211121221121211211122111211112222122112212222121112211111111111111111", "positions_angstrom": [[8.978, 3.386, 11.207], [4.566, 2.466, 10.078], [5.738, 10.232, 6.574], [2.314, 2.572, 14.317], [2.568, 5.216, 13.682], [4.794, 9.147, 12.899], [6.43, 6.566, 7.802], [0.388, 4.033, 12.947], [1.25, 0.537, 7.687], [0.655, 1.933, 5.566], [3.642, 8.702, 7.012], [6.142, 5.999, 9.324], [4.752, 3.686, 11.14], [4.909, 6.438, 10.273], [10.044, 1.351, 9.379], [7.454, 8.756, 12.197], [0.728, 7.141, 8.203], [2.15, 1.769, 9.824], [9.621, 7.134, 5.656], [8.644, 1.46, 8.541], [10.139, 5.967, 7.96], [3.02, 0.403, 5.894], [3.292, 3.8, 13.913], [8.031, 1.23, 13.279], [5.726, 3.701, 17.314], [7.213, 1.545, 11.897], [10.148, 8.623, 11.716], [0.985, 5.506, 13.446], [0.461, 9.756, 5.461], [5.567, 4.55, 15.937], [0.999, 1.764, 8.723], [4.094, 5.075, 10.627], [2.16, 6.698, 7.551], [0.966, 7.454, 9.755], [6.351, 3.878, 11.216], [4.944, 6.432, 7.088], [1.363, 0.512, 6.07], [7.584, 2.388, 9.339], [9.222, 0.167, 12.855], [7.773, 0.113, 8.315], [3.686, 1.151, 9.816], [8.379, 9.39, 6.144], [8.621, 5.326, 12.946], [7.14, 9.61, 7.202], [4.124, 10.233, 6.951], [3.674, 7.267, 7.723], [7.221, 0.654, 14.509], [10.28, 2.947, 6.551], [0.974, 7.78, 11.327], [8.977, 9.032, 12.764], [3.385, 9.666, 12.301], [7.504, 2.794, 10.889], [0.255, 6.079, 14.732], [0.056, 8.493, 7.607], [9.87, 8.713, 6.155], [6.059, 8.108, 12.767], [3.747, 0.149, 11.053], [2.351, 8.561, 11.711], [4.056, 3.301, 12.55], [6.305, 7.579, 14.282], [8.86, 2.62, 13.665], [9.252, 5.818, 6.604], [8.962, 2.128, 7.089], [5.475, 7.084, 11.631], [9.269, 3.928, 12.705], [9.746, 4.379, 5.96], [3.961, 7.389, 9.318], [6.796, 8.162, 7.865], [7.65, 5.815, 7.01], [4.055, 0.388, 8.445], [0.745, 3.134, 7.867], [5.55, 6.062, 16.582], [5.642, 6.21, 22.701], [7.758, 4.204, 19.178], [5.605, -0.258, 18.671], [9.138, 5.628, 18.363], [5.641, 2.326, 24.175], [7.46, 7.922, 20.103], [3.891, 3.622, 23.805], [2.189, -0.105, 18.71], [2.142, 2.326, 24.177], [7.393, 8.873, 23.802], [0.392, -0.157, 22.416], [7.391, 2.372, 22.22], [9.185, 9.12, 20.355], [5.644, 7.578, 24.172], [5.641, 10.018, 24.227], [5.566, 9.714, 16.642], [3.889, 2.371, 22.22], [1.973, 5.14, 18.768], [3.892, 8.872, 23.802], [2.105, 3.956, 17.26], [7.389, 3.622, 23.804], [0.546, 2.599, 20.151], [7.499, 9.298, 18.49], [5.404, 3.672, 20.01], [3.892, -0.156, 22.413], [0.492, 1.393, 18.592], [9.139, 6.208, 22.702], [0.395, 7.623, 22.216], [2.063, 6.454, 20.58], [9.135, 1.564, 20.448], [0.392, 8.87, 23.804], [2.159, 1.144, 20.534], [3.893, 5.095, 22.415], [2.377, 3.651, 20.089], [5.638, 1.143, 20.595], [2.141, 6.208, 22.7], [3.77, 8.991, 18.401], [5.597, 8.913, 20.182], [10.514, 4.258, 19.242], [9.142, 7.577, 24.173], [9.141, 10.019, 24.232], [7.214, 2.539, 20.094], [9.012, 4.636, 16.684], [2.175, 0.419, 16.682], [0.392, 2.37, 22.222], [9.194, 0.056, 18.791], [0.417, 7.91, 20.098], [3.929, 2.344, 20.147], [7.294, 6.624, 18.565], [5.643, 0.959, 22.702], [3.893, 7.621, 22.218], [2.141, 4.768, 24.228], [5.641, 4.768, 24.229], [5.812, 5.273, 18.773], [2.141, 0.958, 22.704], [9.143, 2.328, 24.177], [9.217, 0.19, 16.822], [4.0, 1.125, 18.559], [9.138, 4.768, 24.231], [7.39, 5.094, 22.415], [3.844, 6.1, 18.697], [7.395, 7.623, 22.217], [2.141, 7.577, 24.171], [7.394, -0.154, 22.414], [2.142, 10.018, 24.23], [3.83, 7.7, 20.062], [0.39, 3.622, 23.806], [2.177, 8.968, 20.312], [5.663, 6.422, 20.564], [9.005, 7.406, 16.807], [9.143, 0.96, 22.705], [0.389, 5.094, 22.417], [6.822, 4.322, 14.981], [0.814, 2.403, 16.406], [7.844, 2.643, 16.372], [0.944, 6.404, 12.115], [1.151, 1.482, 12.677], [3.93, 0.927, 15.48], [2.662, -0.028, 13.494], [7.235, 1.285, 18.559], [0.578, 6.642, 18.37], [4.267, 4.023, 15.15], [0.512, 7.999, 16.241], [0.418, 9.311, 18.519], [4.402, 7.864, 15.895], [9.181, 6.558, 20.446], [8.329, 6.098, 14.976], [9.087, 8.41, 14.236], [7.743, 9.35, 15.993]]}, "notes_on_the_results": {"known_limit": "Where our DFT code holds a lanthanide's 4f shell in the core, it uses pslibrary's PAW files with an added f projector. That projector was set by agreement with VASP, so a repeat in VASP isn't wholly independent. "}, "run_times": ["melt and quench of 2 cells with the learned potential PET-MAD, 64 runs (161 atoms): 2,015 to 6,331 s each on 4 vCPUs (AMD EPYC, Intel Xeon).", "r²SCAN relaxation in our DFT code, 127 runs (161 atoms): 126 to 974 s each on 16 vCPUs (AMD EPYC, Intel Xeon).", "HSE06 single point in our DFT code, 4 runs (161 atoms): 677 to 1,255 s each on 16 vCPUs (AMD EPYC, Intel Xeon)."]}